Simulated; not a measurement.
{"formula": "MgFeCrO4", "space_group": "P4_122", "property": "phonon spectrum", "method": {"name": "harmonic phonons by finite displacements in r²SCAN+U", "program": "The DFT code for the forces and phonopy 4.13 for the interpolation, with our own scripts for the force constants and sums", "known_error": "In our tests of r²SCAN on magnetic insulators, mostly with a U, the highest optical frequency at Γ, without any longitudinal shift, was typically 1% from the measured one and at worst 35% (17 crystals), and the entropy, which lacks the spins' part, up to 22% too low (4)."}, "notes": ["The force constants are from frozen waves at 6 distinct wavevectors, on a superlattice that is at least 11 Å across.", "The LO–TO splitting is from Born charges and ε∞ found by perturbation theory with PBEsol+U, on the crystal as relaxed in PBEsol+U, with a U of 2.8 eV on Cr and 3.5 eV on Fe, so the longitudinal modes and the highest frequency are less sure than the rest.", "The optical frequencies at Γ are without the shift of the longitudinal modes.", "The sums over the modes are given whether or not the crystal survives to each temperature, and leave out anharmonicity, thermal expansion and the spins' part.", "The forces are those of its calculated ferrimagnetic order at 0 K.", "An instability between the calculated wavevectors could be missed, as could a weak one to a uniform strain.", "The Debye temperature is that of a Debye spectrum with the same mean frequency, and can lie far from the usual one, which rests on the sound waves.", "The dispersion's lines are in the reciprocal axes of the conventional cell, and run from Γ up to the wave that doubles the primitive cell. A point with * is interpolated, which is least sure for the lowest branches, and can make a real mode imaginary. At ζ = 0 the longitudinal modes have their shift for that direction.", "The remaining notes are on the crystal's structure and ground state.", "In our tests on oxides, the gap in r²SCAN with a U missed measured ones by 0.5 eV on average, and was about as often too wide as too narrow.", "r²SCAN+U can choose the wrong magnetic order, or give one to a crystal that really has none."], "values": {"has_imaginary_modes": false, "highest_frequency_cm-1": 681, "optical_frequencies_at_gamma_cm-1": [137, 139, 145, 160, 160, 163, 178, 201, 222, 222, 226, 226, 227, 236, 245, 245, 257, 260, 279, 290, 292, 292, 295, 299, 299, 332, 332, 350, 355, 355, 369, 374, 376, 377, 379, 386, 386, 394, 398, 401, 404, 404, 415, 415, 415, 426, 426, 430, 430, 445, 445, 450, 451, 451, 454, 468, 485, 486, 521, 521, 522, 554, 554, 555, 560, 561, 568, 579, 582, 587, 587, 589, 596, 596, 596, 621, 622, 622, 654, 654, 671], "highest_longitudinal_frequency_at_gamma_cm-1": 672, "frequencies_at_zone_boundary_cm-1": {"Z": [89, 89, 90, 90, 144, 144, 153, 153, 170, 170, 195, 195, 218, 218, 224, 224, 246, 246, 256, 256, 257, 257, 278, 278, 278, 278, 320, 320, 346, 346, 360, 360, 368, 368, 378, 378, 382, 382, 391, 391, 394, 394, 409, 409, 413, 413, 413, 413, 426, 426, 430, 430, 443, 443, 447, 447, 474, 474, 475, 475, 526, 526, 531, 531, 533, 533, 544, 544, 582, 582, 583, 583, 588, 588, 589, 589, 607, 607, 626, 626, 663, 663, 678, 678], "X": [98, 100, 123, 126, 155, 156, 160, 174, 179, 184, 194, 200, 218, 221, 221, 222, 226, 230, 237, 243, 262, 280, 284, 299, 308, 326, 334, 340, 342, 347, 348, 356, 359, 361, 361, 362, 371, 377, 378, 385, 390, 393, 401, 404, 406, 407, 412, 420, 427, 428, 428, 439, 445, 447, 450, 457, 464, 469, 480, 483, 524, 530, 530, 531, 531, 533, 548, 551, 568, 570, 581, 582, 584, 584, 588, 590, 615, 617, 627, 634, 657, 664, 675, 678], "R": [106, 106, 108, 108, 146, 146, 156, 156, 172, 172, 212, 212, 215, 215, 223, 223, 237, 237, 252, 252, 274, 274, 292, 292, 324, 324, 328, 328, 332, 332, 350, 350, 357, 357, 364, 364, 378, 378, 386, 386, 393, 393, 395, 395, 406, 406, 415, 415, 424, 424, 431, 431, 443, 443, 453, 453, 484, 484, 487, 487, 516, 516, 525, 525, 526, 526, 553, 553, 569, 569, 580, 580, 584, 584, 588, 588, 620, 620, 621, 621, 670, 670, 681, 681], "M": [132, 136, 136, 138, 154, 156, 156, 157, 190, 214, 214, 215, 220, 227, 227, 239, 247, 247, 247, 251, 274, 283, 283, 290, 302, 310, 312, 312, 347, 347, 351, 353, 362, 369, 370, 370, 378, 379, 379, 382, 383, 383, 383, 394, 409, 422, 422, 424, 431, 431, 436, 442, 444, 448, 449, 449, 452, 455, 455, 462, 549, 552, 552, 553, 553, 559, 559, 559, 562, 567, 567, 568, 579, 579, 581, 585, 620, 623, 623, 626, 645, 653, 653, 656], "A": [146, 146, 151, 151, 160, 160, 172, 172, 176, 176, 182, 182, 209, 209, 225, 225, 257, 257, 262, 262, 282, 282, 300, 300, 330, 330, 331, 331, 336, 336, 340, 340, 348, 348, 356, 356, 369, 369, 370, 370, 393, 393, 399, 399, 420, 420, 421, 421, 426, 426, 444, 444, 450, 450, 452, 452, 456, 456, 462, 462, 542, 542, 545, 545, 548, 548, 554, 554, 571, 571, 572, 572, 576, 576, 583, 583, 622, 622, 637, 637, 649, 649, 657, 657]}, "dispersion_cm-1": {"(ζ, 0, 0)": {"ζ = 0": [0, 0, 0, 137, 139, 145, 160, 161, 163, 178, 201, 222, 223, 226, 227, 229, 236, 245, 245, 257, 260, 279, 290, 292, 293, 295, 299, 305, 332, 340, 350, 355, 356, 369, 374, 376, 377, 379, 386, 389, 394, 398, 401, 404, 409, 415, 415, 419, 426, 426, 430, 445, 445, 450, 450, 451, 454, 468, 485, 486, 521, 521, 522, 522, 554, 555, 560, 561, 561, 568, 579, 582, 587, 589, 596, 596, 597, 620, 621, 622, 654, 654, 671, 672], "ζ = 1/4*": [49, 66, 111, 131, 149, 155, 160, 162, 174, 182, 186, 200, 214, 223, 229, 234, 235, 237, 241, 254, 256, 278, 289, 297, 301, 311, 317, 322, 330, 343, 346, 354, 364, 366, 366, 375, 375, 379, 382, 391, 393, 397, 399, 404, 408, 410, 413, 417, 424, 425, 429, 441, 443, 450, 450, 456, 462, 465, 480, 485, 521, 522, 526, 527, 544, 546, 551, 557, 565, 573, 578, 582, 582, 587, 593, 595, 604, 619, 622, 639, 646, 663, 670, 676], "ζ = 1/2": [98, 100, 123, 126, 155, 156, 160, 174, 179, 184, 194, 200, 218, 221, 221, 222, 226, 230, 237, 243, 262, 280, 284, 299, 308, 326, 334, 340, 342, 347, 348, 356, 359, 361, 361, 362, 371, 377, 378, 385, 390, 393, 401, 404, 406, 407, 412, 420, 427, 428, 428, 439, 445, 447, 450, 457, 464, 469, 480, 483, 524, 530, 530, 531, 531, 533, 548, 551, 568, 570, 581, 582, 584, 584, 588, 590, 615, 617, 627, 634, 657, 664, 675, 678]}, "(ζ, ζ, 0)": {"ζ = 0": [0, 0, 0, 137, 139, 145, 160, 161, 163, 178, 201, 222, 223, 226, 227, 229, 236, 245, 245, 257, 260, 279, 290, 292, 293, 295, 299, 305, 332, 340, 350, 355, 356, 369, 374, 376, 377, 379, 386, 389, 394, 398, 401, 404, 409, 415, 415, 419, 426, 426, 430, 445, 445, 450, 450, 451, 454, 468, 485, 486, 521, 521, 522, 522, 554, 555, 560, 561, 561, 568, 579, 582, 587, 589, 596, 596, 597, 620, 621, 622, 654, 654, 671, 672], "ζ = 1/4*": [88, 91, 144, 147, 151, 153, 154, 162, 174, 183, 193, 200, 205, 211, 225, 227, 244, 248, 252, 262, 269, 278, 279, 280, 282, 325, 331, 333, 335, 337, 349, 354, 359, 359, 370, 374, 377, 383, 383, 385, 389, 396, 398, 404, 405, 414, 416, 417, 417, 429, 435, 440, 445, 447, 456, 457, 457, 461, 472, 475, 527, 531, 531, 532, 545, 547, 547, 559, 569, 575, 575, 576, 582, 586, 591, 592, 608, 624, 629, 630, 654, 655, 662, 670], "ζ = 1/2": [132, 136, 136, 138, 154, 156, 156, 157, 190, 214, 214, 215, 220, 227, 227, 239, 247, 247, 247, 251, 274, 283, 283, 290, 302, 310, 312, 312, 347, 347, 351, 353, 362, 369, 370, 370, 378, 379, 379, 382, 383, 383, 383, 394, 409, 422, 422, 424, 431, 431, 436, 442, 444, 448, 449, 449, 452, 455, 455, 462, 549, 552, 552, 553, 553, 559, 559, 559, 562, 567, 567, 568, 579, 579, 581, 585, 620, 623, 623, 626, 645, 653, 653, 656]}, "(0, 0, ζ)": {"ζ = 0": [0, 0, 0, 137, 139, 145, 160, 160, 163, 178, 203, 222, 222, 226, 226, 236, 236, 245, 245, 257, 260, 280, 290, 292, 292, 295, 299, 299, 332, 332, 354, 355, 355, 369, 374, 377, 379, 379, 386, 386, 398, 401, 404, 404, 415, 415, 415, 424, 426, 430, 430, 431, 445, 445, 450, 451, 451, 468, 485, 486, 521, 521, 522, 530, 554, 554, 555, 560, 563, 568, 579, 582, 587, 587, 596, 596, 597, 621, 622, 622, 654, 654, 671, 672], "ζ = 1/4*": [46, 46, 75, 122, 124, 149, 157, 164, 165, 182, 207, 210, 210, 223, 227, 232, 238, 243, 245, 258, 261, 273, 277, 280, 288, 289, 308, 317, 333, 349, 351, 358, 366, 369, 372, 376, 383, 384, 385, 391, 394, 402, 405, 405, 413, 413, 416, 419, 426, 426, 431, 431, 440, 443, 448, 457, 462, 463, 483, 484, 521, 523, 524, 533, 541, 545, 546, 552, 576, 576, 581, 583, 585, 586, 594, 594, 601, 610, 622, 638, 647, 669, 669, 676], "ζ = 1/2": [89, 89, 90, 90, 144, 144, 153, 153, 170, 170, 195, 195, 218, 218, 224, 224, 246, 246, 256, 256, 257, 257, 278, 278, 278, 278, 320, 320, 346, 346, 360, 360, 368, 368, 378, 378, 382, 382, 391, 391, 394, 394, 409, 409, 413, 413, 413, 413, 426, 426, 430, 430, 443, 443, 447, 447, 474, 474, 475, 475, 526, 526, 531, 531, 533, 533, 544, 544, 582, 582, 583, 583, 588, 588, 589, 589, 607, 607, 626, 626, 663, 663, 678, 678]}}, "density_of_states": {"bin_width_cm-1": 40, "percent_of_modes": [0, 1, 2, 5, 5, 8, 5, 5, 9, 12, 10, 9, 1, 9, 10, 4, 5, 0]}, "mean_frequency_cm-1": 395, "mean_frequency_by_element_cm-1": {"Mg": 346, "Fe": 246, "Cr": 318, "O": 464}, "debye_temperature_of_the_mean_frequency_K": 758, "widest_gap_cm-1": 28, "branch_groups": [{"branches": 60, "range_cm-1": [0, 487], "kinetic_energy_percent": {"O": 46, "Fe": 19, "Cr": 18, "Mg": 17}}, {"branches": 24, "range_cm-1": [515, 681], "kinetic_energy_percent": {"O": 85}}], "zero_point_energy_meV_per_atom": 73.5, "vibrational_free_energy_meV_per_atom": {"50 K": 73, "100 K": 73, "200 K": 67, "298 K": 55, "600 K": -17, "1000 K": -167}, "vibrational_entropy_J_per_K_mol_atoms": {"50 K": 0.4, "100 K": 2.4, "200 K": 8.7, "298 K": 15.1, "600 K": 29.8, "1000 K": 41.9}, "isochoric_heat_capacity_J_per_K_mol_atoms": {"50 K": 1.2, "100 K": 5.2, "200 K": 13.6, "298 K": 18.3, "600 K": 22.9, "1000 K": 24.2}, "isochoric_specific_heat_at_298_K_J_per_g_K": 0.653, "mean_on_site_force_constant_N_per_m": {"Mg": 194, "Fe": 244, "Cr": 368, "O": 219}, "rms_displacement_along_one_axis_at_298_K_Å": {"Mg": 0.07, "Fe": 0.066, "Cr": 0.057, "O": 0.069}, "rms_displacement_along_one_axis_at_0_K_Å": {"Mg": 0.048, "Fe": 0.039, "Cr": 0.036, "O": 0.051}, "rms_displacement_by_axis_at_298_K_Å": {"Mg": {"c": 0.07, "perpendicular to c": 0.07}, "Fe": {"c": 0.067, "perpendicular to c": 0.066}, "Cr": {"c": 0.057, "perpendicular to c": 0.058}, "O": {"c": 0.069, "perpendicular to c": 0.069}}}, "structure": {"cell": {"a": 5.94, "c": 8.41}, "sites": [["Mg", "4c", 0.2519, 0.2519, 0.375], ["Fe", "4a", 0, 0.2524, 0], ["Cr", "4b", 0.5, 0.2497, 0], ["O", "8d", 0.0214, 0.2536, 0.7584], ["O", "8d", 0.2544, 0.4797, 0.9869]], "relaxed_in": "r²SCAN+U (U = 2.5 eV on Fe and 1 eV on Cr)", "starting_structure": "a calculated one from the Open Quantum Materials Database"}, "ground_state": {"method": "r²SCAN+U", "program": "dft", "energy_above_hull_meV_per_atom": 18, "magnetic_order": "ferrimagnetic"}, "notes_on_the_results": {"notes": ["The zone's boundary is listed only where a wave doubles the cell. The softest mode there has 33% of its kinetic energy on Fe, 30% on O, 25% on Cr and 12% on Mg, and moves the atoms mostly perpendicular to c."]}, "run_times": {"this_property": ["r²SCAN+U single point, 101 runs (spin-polarised): from 39 s (28 atoms, 128 k-points) to 4.8 min (56 atoms, 64 k-points) on 16 vCPUs, summing to 4.7 h.", "PBEsol+U single point, 2 runs (28 atoms, spin-polarised): 32 s (36 k-points) and 84 s (150 k-points) on 4 vCPUs (Intel Xeon).", "PBEsol+U relaxation (28 atoms, 36 k-points, spin-polarised, 5 steps): 23 s on 16 vCPUs (Intel Xeon).", "PBEsol+U single point with band energies, 3 runs (28 atoms, 150 k-points, spin-polarised): from 31 s (bands at 19 k-points) to 70 s (bands at 66 k-points) on 16 vCPUs (Intel Xeon), summing to 2.3 min.", "PBEsol+U DFPT permittivity and Born charges with their ground state (28 atoms, 64 k-points, further k-points of its own for the field's response, spin-polarised): 56 s on 16 vCPUs (Intel Xeon).", "phonopy, phonon spectrum and thermal properties from given force constants (28 atoms): 4 s on 4 vCPUs (AMD EPYC).", "phonopy, phonon density of states from given force constants (28 atoms): 3 s on 4 vCPUs (AMD EPYC).", "phonopy, phonon dispersion from given force constants (28 atoms): 2 s on 4 vCPUs (AMD EPYC).", "Together these used 76 vCPU-hours."]}}